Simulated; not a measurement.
{"material": "amorphous SiO₂/largely crystalline HfO₂ with an oxide layer of 75% B and 25% Ce", "family": "dipole layers between amorphous silica and largely crystalline hafnia", "design": {"dopant": "B", "codopant": "Ce", "share": 25}, "added_cations_1e14_per_cm2": {"B": 5.44, "Ce": 1.81}, "method": "Learned potentials made this structure. NEP89 quenched the two films, and PET-MAD relaxed them, and then, with every mass set to 25 u, melted the middle of the stack at 5000 K, held it at 3200 K for 4.5 ps, cooled it to 1400 K in 9 ps and then to 100 K, and relaxed it. r²SCAN at 500 eV (PAW, Γ point, dipole correction) then relaxed it for up to 12 steps, towards 0.12 eV/Å. Atoms tagged 0 stayed where the potentials put them, and those tagged 2 moved as one body. The undoped stacks' and crystalline oxides' values were calculated beforehand in the DFT code, with the same PAW files. A threshold shift is the vacuum step of a blank, which is the same stack with a layer of HfO₂, less this stack's.", "check_against_measurements": "This method missed its check: for six elements, differences between mean shifts were 0.32 V off, where 0.25 was allowed and predicting no change gives 0.44. That supports a large change's direction, and not its size. The other quantities are unchecked. No measured shift was compared for B. No measured shift was compared for Ce.", "limits": "There is no silicon channel, gate metal or fixed charge, and the layer was put at the interface by hand. The potentials have no explicit long-range electrostatics. PET-MAD's energies favour large dipoles more than r²SCAN's do, so it probably exaggerates differences between layers. The slab's free faces can set its gap. The melt's height is fixed by an assumed volume for each oxide, which the added thickness mostly repeats.", "note": "This is one small glass. Its step scatters from glass to glass by 0.6 to 1.2 V, depending on the layer, so only the mean of many is a prediction. A state's shares are as the DFT code divides it among the atoms, and another division would give other shares.", "zero_of_the_shifts": "The blank only adds HfO₂ to HfO₂, which should shift nothing, yet its vacuum step lies 0.26 ± 0.05 V from that of the stack with no layer, for an unknown cause. So the zero of these shifts is unsure by about that much, and those from the blank were mostly more negative than the measured ones.", "threshold_shift_of_all_cells_V": {"mean": -0.508, "standard_error": 0.073, "cells": 122, "mean_from_the_stack_with_no_layer": -0.241}, "r2SCAN": {"vacuum_step_hafnia_less_silica_eV": -2.319, "slab_gap_eV": 1.566, "highest_filled_state_shares": {"O": 0.94, "Si": 0.0, "Hf": 0.03, "Ce": 0.02, "B": 0.01}, "lowest_empty_state_shares": {"O": 0.04, "Si": 0.0, "Hf": 0.0, "Ce": 0.96, "B": 0.0}, "threshold_shift_V": 0.726, "largest_force_left_eV_per_angstrom": 0.112, "dopants": {"B": {"effective_coordination_number": 2.92, "oxygen_bond_angstrom": 1.37, "share_of_its_oxygens_on_Si": 0.35, "share_of_its_oxygens_on_Hf": 0.53}, "Ce": {"effective_coordination_number": 6.13, "oxygen_bond_angstrom": 2.293, "share_of_its_oxygens_on_Si": 0.07, "share_of_its_oxygens_on_Hf": 0.86}}, "Si_O_Si_bridges": 42, "oxygens_on_one_Si": 12, "O_O_bonds": 0}, "structure_from_the_learned_potentials": {"cell_angstrom": [10.5, 10.5, 29.0], "elements": "O O O Si O Si O Si O O O Si Si O Si O Si O O Si O O O Si Si O O O Si Si O Si O Si O Si O Si O Si O O Si O Si O O O O Si O O O O O O O O O O Si O Si O Si O O O O O Si O O O O O Hf O Hf Hf Hf Hf O O O O Hf O O Hf O O Hf O O Hf O O Hf O O O Hf O O O O Hf O Hf Hf O O O Hf O Hf O Hf O Hf O O Hf O O O O O O O O O O Hf Hf O Hf O Hf O O Hf O Ce Ce O O B O B B O B B O O O O B O O O O O", "tags": "000101100101110000010110110111000110101010011011010010101100001101010001111121112211212122222212221121112121221222111212111222212112112122122112111111111111111111111", "positions_angstrom": [[5.747, 2.725, 7.692], [1.735, 3.892, 5.723], [0.318, 4.396, 7.87], [6.064, 3.374, 9.142], [6.294, 5.914, 7.552], [4.981, 3.772, 11.207], [1.753, 4.025, 10.12], [0.259, 4.372, 6.242], [9.318, 0.576, 5.462], [7.822, 5.142, 11.669], [5.131, 6.697, 5.456], [9.572, 9.673, 10.797], [0.709, 4.976, 9.322], [2.823, 3.722, 16.166], [8.843, 1.992, 6.122], [10.344, 5.91, 5.839], [7.461, 5.685, 8.654], [9.013, 8.357, 6.102], [1.593, 8.544, 7.826], [6.794, 8.074, 10.593], [6.5, 4.325, 5.501], [5.549, 8.878, 9.942], [9.692, 9.843, 12.402], [5.953, 2.95, 6.103], [1.469, 8.065, 9.367], [6.417, 7.434, 12.056], [3.918, 0.04, 8.689], [9.83, 4.958, 10.162], [9.411, 5.237, 11.685], [4.192, 8.939, 9.07], [9.634, 3.344, 5.632], [9.035, 6.769, 6.304], [1.346, 0.962, 8.494], [2.117, 3.678, 11.674], [7.599, 2.001, 15.203], [6.416, 5.857, 5.923], [0.27, 8.736, 10.21], [2.049, 9.017, 6.343], [4.183, 2.796, 18.101], [10.226, 0.905, 8.525], [7.104, 6.719, 9.793], [4.352, 7.884, 7.795], [3.193, 3.701, 6.451], [1.298, 6.467, 9.285], [6.684, 5.892, 12.527], [0.735, 9.336, 5.486], [2.929, 8.448, 9.982], [4.922, 4.451, 9.689], [9.304, 1.963, 7.691], [7.436, 3.086, 16.357], [8.743, 6.346, 7.876], [9.842, 10.011, 7.798], [1.11, 2.488, 12.185], [4.4, 3.028, 5.538], [8.101, 9.022, 10.544], [3.531, 5.275, 6.932], [6.02, 2.594, 10.606], [3.626, 3.078, 11.721], [7.236, 1.981, 5.787], [2.794, 10.474, 6.451], [9.833, 9.723, 6.198], [7.792, 6.409, 5.348], [9.195, 0.307, 13.614], [1.484, 2.048, 15.221], [3.943, 6.858, 6.559], [9.719, 0.647, 10.056], [7.516, 4.09, 8.971], [10.068, 6.555, 12.318], [2.828, 7.73, 5.745], [3.059, 2.506, 7.574], [2.815, 0.906, 7.803], [9.521, 1.829, 13.152], [2.026, 6.148, 17.506], [7.628, 7.7, 15.5], [0.59, 3.717, 18.187], [1.919, 5.635, 20.056], [0.458, 5.615, 23.221], [5.88, 2.834, 20.039], [0.748, 5.902, 13.826], [0.501, 9.35, 19.347], [2.209, 8.279, 22.117], [7.457, 5.615, 23.221], [9.958, 10.477, 15.002], [7.559, 0.167, 13.795], [7.458, 6.868, 21.638], [4.304, 5.249, 18.812], [9.207, 8.278, 22.12], [1.851, 7.21, 14.788], [7.456, 4.144, 21.834], [5.704, 3.028, 22.123], [0.456, 9.394, 21.834], [9.206, 4.467, 23.649], [7.459, 0.363, 23.227], [7.455, 1.617, 21.646], [5.664, 7.894, 19.959], [0.457, 0.362, 23.228], [5.712, 9.716, 23.649], [2.207, 4.465, 23.651], [2.588, 4.188, 18.209], [5.418, 0.27, 19.949], [7.46, 9.396, 21.83], [7.346, 5.288, 18.973], [5.893, 4.05, 18.419], [1.858, 0.31, 19.869], [5.702, 1.66, 23.6], [9.466, 6.285, 14.982], [2.206, 6.908, 23.589], [0.53, 2.001, 19.365], [5.707, 6.91, 23.591], [3.956, 5.615, 23.219], [7.356, 1.357, 19.568], [3.954, 4.142, 21.831], [9.205, 9.714, 23.652], [9.209, 1.658, 23.6], [2.391, 7.979, 16.502], [9.143, 2.43, 19.996], [5.636, 9.399, 18.467], [2.205, 1.655, 23.602], [7.781, 7.1, 19.407], [5.705, 4.47, 23.645], [3.664, 1.278, 19.448], [8.879, 7.273, 17.549], [6.697, 7.78, 17.675], [2.205, 3.025, 22.126], [0.457, 6.867, 21.636], [3.958, 6.868, 21.636], [2.21, 9.713, 23.647], [5.506, 0.923, 14.88], [9.21, 6.908, 23.593], [10.233, 0.477, 18.285], [7.228, 2.399, 17.855], [0.457, 1.615, 21.644], [2.346, 2.919, 19.98], [7.266, 5.942, 14.028], [9.205, 3.027, 22.125], [3.598, 6.96, 19.506], [3.954, 1.616, 21.644], [5.71, 8.279, 22.117], [8.762, 3.975, 16.475], [3.959, 0.362, 23.227], [3.962, 9.395, 21.833], [2.072, 8.212, 20.011], [0.797, 0.366, 16.399], [0.457, 4.142, 21.834], [10.106, 5.379, 17.153], [3.789, 1.522, 16.058], [9.289, 8.468, 20.044], [0.86, 8.855, 17.431], [10.367, 2.749, 12.688], [2.029, 1.558, 17.701], [8.166, 6.642, 14.778], [1.65, 3.379, 15.506], [6.084, 3.978, 16.389], [0.651, 6.093, 20.304], [7.764, 7.644, 16.835], [7.456, 10.165, 18.558], [4.371, 0.252, 17.69], [3.951, 8.09, 17.854], [9.957, 4.084, 12.72], [6.84, 1.004, 14.611], [2.039, 4.965, 12.634], [0.762, 4.381, 15.244], [5.429, 4.867, 12.33], [2.499, 9.99, 15.804], [10.048, 6.001, 19.561]]}, "structure_after_r2SCAN": {"cell_angstrom": [10.5, 10.5, 29.0], "elements": "O O O Si O Si O Si O O O Si Si O Si O Si O O Si O O O Si Si O O O Si Si O Si O Si O Si O Si O Si O O Si O Si O O O O Si O O O O O O O O O O Si O Si O Si O O O O O Si O O O O O Hf O Hf Hf Hf Hf O O O O Hf O O Hf O O Hf O O Hf O O Hf O O O Hf O O O O Hf O Hf Hf O O O Hf O Hf O Hf O Hf O O Hf O O O O O O O O O O Hf Hf O Hf O Hf O O Hf O Ce Ce O O B O B B O B B O O O O B O O O O O", "tags": "000101100101110000010110110111000110101010011011010010101100001101010001111121112211212122222212221121112121221222111212111222212112112122122112111111111111111111111", "positions_angstrom": [[5.747, 2.725, 7.692], [1.735, 3.892, 5.723], [0.318, 4.396, 7.87], [6.064, 3.379, 9.136], [6.294, 5.914, 7.552], [4.966, 3.77, 11.181], [1.72, 4.01, 10.115], [0.259, 4.372, 6.242], [9.318, 0.576, 5.462], [7.799, 5.118, 11.669], [5.131, 6.697, 5.456], [9.562, 9.673, 10.8], [0.692, 4.979, 9.319], [2.745, 3.579, 16.241], [8.843, 1.992, 6.122], [10.344, 5.91, 5.839], [7.461, 5.685, 8.654], [9.013, 8.357, 6.102], [1.593, 8.544, 7.826], [6.788, 8.064, 10.6], [6.5, 4.325, 5.501], [5.538, 8.862, 9.957], [9.673, 9.853, 12.41], [5.953, 2.95, 6.103], [1.464, 8.066, 9.367], [6.426, 7.413, 12.068], [3.918, 0.04, 8.689], [9.814, 4.964, 10.163], [9.386, 5.212, 11.683], [4.188, 8.937, 9.068], [9.634, 3.344, 5.632], [9.035, 6.769, 6.304], [1.346, 0.962, 8.494], [2.095, 3.654, 11.657], [7.555, 1.987, 15.28], [6.416, 5.857, 5.923], [0.264, 8.734, 10.223], [2.049, 9.017, 6.343], [4.108, 2.658, 18.176], [10.226, 0.905, 8.525], [7.11, 6.717, 9.798], [4.352, 7.884, 7.795], [3.193, 3.701, 6.451], [1.289, 6.467, 9.297], [6.664, 5.864, 12.531], [0.735, 9.336, 5.486], [2.924, 8.444, 9.982], [4.922, 4.467, 9.675], [9.304, 1.963, 7.691], [7.38, 3.052, 16.45], [8.743, 6.346, 7.876], [9.842, 10.011, 7.798], [1.101, 2.462, 12.201], [4.4, 3.028, 5.538], [8.09, 9.022, 10.559], [3.531, 5.275, 6.932], [6.011, 2.598, 10.596], [3.605, 3.068, 11.668], [7.236, 1.981, 5.787], [2.794, 10.474, 6.451], [9.833, 9.723, 6.198], [7.792, 6.409, 5.348], [9.188, 0.28, 13.65], [1.42, 1.903, 15.298], [3.943, 6.858, 6.559], [9.713, 0.642, 10.057], [7.516, 4.09, 8.971], [10.04, 6.514, 12.355], [2.828, 7.73, 5.745], [3.059, 2.506, 7.574], [2.815, 0.906, 7.803], [9.533, 1.808, 13.236], [1.866, 5.99, 17.517], [7.572, 7.575, 15.582], [0.505, 3.595, 18.278], [1.851, 5.522, 20.116], [0.398, 5.476, 23.31], [5.792, 2.7, 20.118], [0.705, 5.807, 13.841], [0.449, 9.203, 19.42], [2.149, 8.141, 22.205], [7.397, 5.477, 23.31], [9.922, 10.391, 15.042], [7.551, 0.155, 13.858], [7.399, 6.73, 21.726], [4.186, 5.132, 18.849], [9.147, 8.14, 22.208], [1.784, 7.088, 14.872], [7.396, 4.005, 21.922], [5.645, 2.89, 22.212], [0.397, 9.256, 21.922], [9.146, 4.329, 23.737], [7.399, 0.225, 23.316], [7.395, 1.479, 21.734], [5.6, 7.771, 20.048], [0.398, 0.224, 23.316], [5.652, 9.578, 23.737], [2.148, 4.327, 23.739], [2.5, 4.04, 18.282], [5.364, 0.13, 20.051], [7.4, 9.258, 21.919], [7.178, 5.176, 19.164], [5.787, 3.942, 18.502], [1.808, 0.177, 19.938], [5.642, 1.522, 23.688], [9.431, 6.196, 15.026], [2.146, 6.77, 23.677], [0.466, 1.871, 19.437], [5.647, 6.772, 23.68], [3.896, 5.477, 23.308], [7.281, 1.258, 19.64], [3.894, 4.004, 21.92], [9.145, 9.576, 23.74], [9.149, 1.52, 23.688], [2.34, 7.873, 16.563], [9.08, 2.28, 20.08], [5.565, 9.286, 18.555], [2.145, 1.517, 23.69], [7.713, 6.969, 19.5], [5.645, 4.331, 23.734], [3.612, 1.15, 19.551], [8.789, 7.091, 17.632], [6.636, 7.68, 17.76], [2.145, 2.887, 22.215], [0.397, 6.729, 21.724], [3.898, 6.73, 21.724], [2.15, 9.575, 23.735], [5.506, 0.82, 15.022], [9.15, 6.77, 23.682], [10.17, 0.333, 18.374], [7.158, 2.328, 17.93], [0.397, 1.477, 21.733], [2.283, 2.79, 20.061], [7.24, 5.882, 14.037], [9.145, 2.889, 22.214], [3.563, 6.839, 19.617], [3.894, 1.478, 21.732], [5.65, 8.141, 22.206], [8.694, 3.952, 16.591], [3.9, 0.224, 23.315], [3.902, 9.257, 21.921], [2.021, 8.076, 20.097], [0.726, 0.233, 16.482], [0.397, 4.004, 21.922], [10.136, 5.315, 17.189], [3.731, 1.392, 16.146], [9.221, 8.362, 20.13], [0.793, 8.703, 17.504], [10.358, 2.716, 12.708], [1.929, 1.451, 17.77], [8.13, 6.546, 14.827], [1.587, 3.242, 15.552], [6.032, 3.948, 16.49], [0.583, 5.974, 20.376], [7.693, 7.503, 16.915], [7.358, 10.107, 18.561], [4.267, 0.116, 17.802], [3.874, 7.939, 17.944], [9.926, 4.045, 12.709], [6.829, 0.959, 14.703], [2.018, 4.928, 12.64], [0.721, 4.242, 15.229], [5.404, 4.846, 12.327], [2.442, 9.87, 15.904], [9.981, 5.9, 19.631]]}, "run_times": ["melt and quench of 2 cells with the learned potential PET-MAD, 64 runs (165 atoms): 2,127 to 4,550 s each on 4 vCPUs (AMD EPYC, Intel Xeon).", "r²SCAN relaxation, 126 runs (165 atoms): 375 to 9,217 s each on 16 vCPUs (AMD EPYC, Intel Xeon).", "HSE06 single point, 3 runs (165 atoms): 893 to 955 s each on 16 vCPUs (Intel Xeon).", "r²SCAN relaxation, with no result as it passed its time limit: 21,604 s on 16 vCPUs (Intel Xeon)."]}